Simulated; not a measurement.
{"formula": "K3NaNp2Te6", "space_group": "C2/m", "property": "Mössbauer parameters", "of": {"nucleus": "237Np"}, "method": {"name": "r²SCAN+rVV10", "program": "dft", "known_error": "In our tests its isomer shifts missed 6 measured ones by 6 mm/s on average, of a range of 92."}, "notes": ["The parameters are for atoms at rest. They are calculated with harder PAW data than usual. Velocities are for the γ ray of 59.54 keV. The coupling is eQVzz, for the ground level's tabulated quadrupole moment Q of +3886 mb (Stone, IAEA, INDC(NDS)-0833, 2021).", "The isomer shift is against NpAl₂, from the density at the nucleus by a straight line that is fitted to the measured shifts of 6 sites. So few sites, of which only one is in a metal, make the known error itself unsure. The one of Np(VI) was missed by 16 mm/s when it was left out of the fit. We haven't compared this nucleus's calculated couplings with measured ones.", "Spin–orbit coupling is left out, which can move the gradients at and beside Np and Te. In our tests it moved some heavy elements' by next to nothing, and Bi's in Bi₂Se₃ by over half.", "The gradients are those of the magnetic state, whose order, uneven filling of the orbitals or slight distortion can give a site a gradient or an asymmetry that the structure's symmetry forbids.", "The remaining notes are on the crystal's structure and ground state.", "A partly filled 5f shell has several states in r²SCAN, and a calculation can end in one that is up to 0.1 eV per atom above the lowest, with another gap and another ranking of the magnetic orders.", "The ground state's moments on neptunium are the spins alone, without the orbital moments that spin–orbit coupling brings. The real moments on neptunium, and their order, may be quite different, or they may vanish.", "With moments on an open 5f shell, the gap in r²SCAN+rVV10 was typically one to two thirds of HSE06's in our tests, both without spin–orbit coupling, which may narrow them.", "With spin–orbit coupling a gap in r²SCAN+rVV10 is usually too narrow, so it needn't be nearer the real one than the gap without.", "r²SCAN+rVV10 can choose the wrong magnetic order, or give one to a crystal that really has none."], "caution": "The crystal's structure or ground state is in some doubt; see the notes after the results.", "structure": {"cell": {"a": 7.874, "b": 13.629, "c": 8.445, "beta": 108.02}, "sites": [["K", "2a", 0, 0, 0], ["K", "4g", 0, 0.3417, 0], ["Na", "2d", 0, 0.5, 0.5], ["Np", "4h", 0, 0.1677, 0.5], ["Te", "4i", 0.2186, 0, 0.7088], ["Te", "8j", 0.2476, 0.3237, 0.7132]], "relaxed_in": "r²SCAN+rVV10", "starting_structure": "a calculated one from the Alexandria database"}, "values": {"sites": {"Np": {"isomer_shift_mm_per_s": 8, "quadrupole_coupling_mm_per_s": null}}}, "ground_state": {"method": "r²SCAN+rVV10", "program": "dft", "energy_above_hull_meV_per_atom": 0, "magnetic_order": "antiferromagnetic"}, "notes_on_the_results": {"notes": ["At Np the calculation gives a quadrupole coupling eQVzz of +8.48 mm/s, from Vzz = +4.33 at 54° to its shortest bond (to Te) and η = 0.81, with Vzz in 10²¹ V/m².", "No quadrupole coupling is given as a value, since the f shell may be partly filled, and this calculation can't be relied on for which of its orbitals are filled.", "No hyperfine field is given, since at Np it usually comes mostly from the 5f electrons' orbital moment, which needs spin–orbit coupling.", "The remaining notes are on the crystal's structure and ground state.", "The ground state's band edges weren't searched for again with spin–orbit coupling, so its gap with that may be too wide."]}, "run_times": {"this_property": ["r²SCAN+rVV10 single point with electric field gradients (24 atoms, 48 k-points, spin-polarised, 800 eV cutoff): 8.9 min on 32 vCPUs (Intel Xeon)."]}}